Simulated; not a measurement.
{"formula": "BaMo3O10", "space_group": "P2_1/c", "property": "point defect", "of": {"defect": "interstitial H"}, "method": {"name": "r²SCAN supercell at one k-point, searched from several starting structures in PBEsol, corrected for its size, and set against HSE06's band edges", "program": "VASP 6.6.1, with our DFT code for the band edges and the permittivity, and pydefect 0.10.1 for the correction", "known_error": "Hydrogen's levels were 0.07 eV from measured ones on average in eight semiconductors, though in wide gaps it came out deep where a shallow state is also seen; formation energies were 0.5 eV off for Schottky and Frenkel pairs, nearly all in halides, and a like calculation of neutral oxygen vacancies was 0.8 eV off."}, "notes": ["Charges from +1 to −1 were calculated, in a supercell of 112 atoms whose images lie 10.4 Å apart. There, at one mean-value k-point, away from Γ, VASP relaxed eleven defect structures with PBEsol, and then, with r²SCAN, the best at each charge that the defect held. A relaxation stops, often at its first step in the second functional, once it is predicted to gain under 4 meV more in the first or 8 meV in the second, and that gain is counted. One that runs out of steps may have up to 50 meV left. The size correction (after Kumagai and Oba) uses a static permittivity of 10 to 39 by axis.", "Only its likeliest places were calculated, so a lower one may have been missed. Only the nearest neighbours are listed, so longer bonds may be left out. In such a compound of Mo, HSE06's gap may be too wide as well as too narrow, and the levels' depths err with it. The edges' error also passes into the formation energies of charged states, and of those with a shallow or localised carrier.", "The remaining notes are on the crystal's structure and ground state.", "The gap in r²SCAN is typically 20 to 30% too narrow, by our tests."], "caution": "Some of these results are doubtful; see the notes after them.", "structure": {"cell": {"a": 7.064, "b": 7.571, "c": 15.137, "beta": 106.35}, "sites": [["Ba", "4e", 0.1779, 0.1278, 0.3165], ["Mo", "4e", 0.2818, 0.137, 0.6002], ["Mo", "4e", 0.3296, 0.6473, 0.6348], ["Mo", "4e", 0.3479, 0.6276, 0.4148], ["O", "4e", 0.1069, 0.1468, 0.6607], ["O", "4e", 0.111, 0.6113, 0.6617], ["O", "4e", 0.1466, 0.1297, 0.4877], ["O", "4e", 0.189, 0.6152, 0.3066], ["O", "4e", 0.1961, 0.6359, 0.4909], ["O", "4e", 0.3439, 0.6128, 0.1195], ["O", "4e", 0.3663, 0.1205, 0.1149], ["O", "4e", 0.4332, 0.6394, 0.9157], ["O", "4e", 0.4318, 0.1128, 0.929], ["O", "4e", 0.4954, 0.135, 0.7577]], "relaxed_in": "r²SCAN", "starting_structure": "a calculated one from the Alexandria database"}, "values": {"host_band_gap_eV": 3.76, "stable_charges": [1, 0], "further_charges_may_be_stable": true, "transition_levels": [{"charges": "+1/0", "above_valence_band_eV": null, "below_conduction_band_eV": null}], "formation_energy_with_fermi_level_at_valence_band_top_eV": {"+1": -2.62, "0": null, "-1": 4.92}, "formation_energy_with_fermi_level_in_mid_gap_eV": -0.74, "growth_for_these_energies": {"favours_the_defect": "most", "chemical_potentials_from_elements_at_0_K_eV": {"H": -0.96}, "in_equilibrium_with": ["the phases into which the crystal would decompose, in its place", "solid MoO₃ from the Materials Project", "solid Mo₉O₂₆ from the Materials Project", "solid MoO₃·2H₂O from the Materials Project"]}}, "ground_state": {"method": "r²SCAN", "program": "our DFT code", "energy_above_hull_meV_per_atom": 6, "magnetic_order": "none"}, "notes_on_the_results": {"notes": ["Aligned by the mean electrostatic potential, HSE06's valence-band top lies 0.71 eV below r²SCAN's, and its conduction-band bottom 0.31 eV above r²SCAN's, whose gap is 2.75 eV with the supercell's settings. Unless it is said below, a deep level stays put while those edges move, so its depth changes by that edge's shift.", "The level (+1/0) isn't settled: at a charge of 0, the search for a trapped electron found only one that has at most a quarter of its orbital on any one atom, and whose depth this method can't give. Such a carrier can still be a small polaron that one atom shares with its neighbours. By r²SCAN or r²SCAN+rVV10, with the self-interaction taken out, most that we examined had over two thirds of their orbital on seven atoms. It isn't known whether the defect can turn negative.", "At a charge of +1, it has 1 O at 0.97 Å.", "At a charge of −1 it or the atoms near it can rearrange, but the best such structure that was found misses being stable by 0.07 eV where it comes nearest: it has 1 O at 0.99 Å.", "These energies put the crystal 6 meV per atom above its competing phases of other formulas, which is within the functional's error, so it is taken as level with them, which narrows the chemical potentials' range or fixes them. From H₂ gas at 1000 K and 1 bar, whatever else that would form, H⁺ costs −2.87 eV with the Fermi level at the valence-band top.", "These further numbers aren't settled. A state at a charge of 0 isn't counted, since a carrier might trap itself more deeply. If it is counted, then by r²SCAN's own states, at +1, 0 and −1, (+1/0) lies 0.46 eV below the conduction-band bottom. At a charge of 0 the search for a trapped electron found one that is bound by 0.49 eV, but only 16% of it lies on its leading atom. The distortion that traps the electron costs 0.44 eV, so that its light would peak at 2.83 eV.", "These numbers aren't settled, and are only for information. With the Fermi level at the valence-band top, the formation energy came out at 1.09 eV or less at a charge of 0. A bound isn't a run's energy, but that of the next charge with a weakly bound carrier added.", "H₂ and O₂ are taken as no richer than at 1000 K and 1 bar, and all else is at 0 K. Steam and hydrogen's other gaseous compounds are counted only as solids at 0 K, so in a crystal that hydrogen reduces easily the true formation energy is higher. With the Fermi level less than 2.62 eV above the valence-band top its energy is below zero, so it would form until it had pushed the Fermi level back."]}, "run_times": {"this_property": ["Our DFT code, r²SCAN single point (56 atoms, 18 k-points): 12 s on 16 vCPUs (AMD EPYC).", "Our DFT code, HSE06 single point with band energies (56 atoms, 18 k-points, bands at 2 k-points): 11 min on 32 vCPUs (AMD EPYC).", "Our DFT code, r²SCAN single point with band energies (56 atoms, 24 k-points, bands at 4 k-points): 20 s on 16 vCPUs (AMD EPYC).", "Our DFT code, r²SCAN DFPT Γ-point phonons, permittivity and Born charges with their ground state (56 atoms, 24 k-points, further k-points of its own for the field's response): 6.3 min on 16 vCPUs (AMD EPYC).", "pydefect, finite-size charge corrections, 17 runs: 3 to 6 s each on 4 vCPUs (AMD EPYC), summing to 63 s.", "Its runs, timed or not, include those on the perfect crystal, and any on an element, but not those behind its hull of competing phases."]}}